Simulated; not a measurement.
{"film": "amorphous In₂O₃", "defect": "an oxygen vacancy", "method": "Plane-wave PAW DFT in VASP 6.6.1, with the potentials In_d, Ga_d_GW, Zn, O and H, at 450 eV, in a periodic amorphous cell of about 72 metal atoms, made self-consistent at the one k-point (¼, ¼, ¼). Each run begins with a rough one in PBEsol, which in a charged cell gives a BRMIX warning, as it starts from neutral atoms. Every run is a single point at a structure that r²SCAN relaxed in our DFT code, in a cell that a learned potential had quenched. A defect's structure is a minimum from a search about one site. It needn't be the lowest there, nor its charge the stable one. The cell has one defect for about 100 O, and a uniform background cancels any charge. Its O are matched to the perfect film's by the least movement, which also names any vacant site, and a distance from the defect is from the nearest of that site and its H. The O K edge is the absorption of X-rays by one O's 1s electron, in the dipole approximation, as the mean of three polarisations. The cell is made self-consistent, without spin, with a whole 1s electron or half of one taken from that O and from the cell, in the meta-GGA r²SCAN or LAK. With that density held, the empty levels are found at four special k-points. A line's energy is its level, plus the cost in total energy of the whole hole in the same functional, plus one constant for each method, which puts crystalline ZnO's highest peak at 537.6 eV, the median of seven published spectra, which span 1.1 eV. Lines are Gaussians, 1 eV wide at half height, and there are no vibrations or excitations of a second electron. Everything is for 528 to 548 eV. The edge is where the cross-section first reaches 0.25 Mb, the mean energy is weighted by it, and a peak is a maximum that stands out by 3% of the highest. An initial-state shift is the depth of r²SCAN's 1s level with no hole, less the mean in the perfect cell. For that, the levels of the half of the atoms that lie furthest from the defect are aligned with the perfect cell's. The O is the hydroxyl's, or at a vacancy the one within 4 Å whose level the vacancy changes most, up or down. It's compared with the O at the same site of the perfect film. A film's spectrum would be the mean over all its O. In, Ga and Zn count as bonded to O within 2.65, 2.35 and 2.5 Å, and to H within 2.45, 2.2 and 2.25, and H to O within 1.3.", "film's_making": "The film is modelled by 7 cubic, periodic and stoichiometric cells of 180 atoms, with no surface and no hydrogen of their own. A learned potential cooled each from a melt, at 30 K/ps from 1,900 to 700 K, at no pressure. Most compositions were cooled more slowly, but those like this one then tend to crystallise. 5 more of this film's cells were dropped for beginning to crystallise. r²SCAN relaxed the cells to zero pressure, though a cube keeps a shear stress of about 1 GPa, and aged them: it put a vacancy (neutral, and +2) or a proton at each O, or a hydride beside each metal atom, relaxed, undid that and relaxed again, and kept any form that was over 0.04 eV lower with no O–O or metal–metal bond. A wider search can still find lower ones. A sputtered or ALD film isn't made so, and its structure may differ.", "known_errors": "At three sites in r²SCAN with a whole hole, a 3×3×3 mesh in place of the four k-points changed the cross-section by 1% on average, and moved the edge and peaks by at most 0.1 eV, though a faint peak can come or go. No larger cell was tried, and no second code has repeated a spectrum.", "lab_check": "Six measured peaks of crystalline β-Ga₂O₃, In₂O₃ and Mg(OH)₂ were compared with our nearest ones. On the scale that we had fixed beforehand, from the highest peaks of ZnO and MgO, r²SCAN's with a whole hole were 1.0 eV off on average, or 30% of the peaks' spacing, which misses our bar of 15%. That matched different peaks of MgO, so after seeing the spectra we set the scale here on ZnO alone. On it the miss is 0.5 eV (15%) with a whole hole in either functional, which is no fresh test. Half a hole does as well on the oxides, but gives no separate first peak in the hydroxide. The heights weren't checked, and we found no measured spectrum of a film like these or of a defect.", "series": "O K edges: oxygen vacancies in amorphous In₂O₃", "cell": {"name": "cell 3, site 100", "atoms_with_no_defect": "In72 O108", "side_Å": 13.46, "film's_density_g/cm³": 6.77}, "charge": "0", "metals_about_the_vacant_site_in_the_perfect_film": "In3", "atoms_within_4_Å_of_the_defect_or_described_below,_by_their_numbers_in_this_cell,_xyz_in_Å": "the vacant site: 0.00 0.00 0.00; In 51: -0.96 1.38 0.12; In 54: -0.10 -1.17 1.68; In 62: 2.15 1.32 -0.81; O 81: 0.58 2.65 -0.84; O 109: 1.83 -2.14 1.02; O 122: -0.47 2.28 1.96; O 97: -2.08 -1.91 1.24; O 144: -2.19 1.35 -1.70; O 89: 2.68 1.02 1.17; O 106: -3.06 1.12 0.79; O 175: 1.91 -1.75 -2.19; O 101: -1.16 -0.69 -3.41; O 166: -0.23 -0.51 3.65; O 178: -0.13 -3.44 -1.61; In 40: -1.89 -3.28 -0.61; In 50: 3.44 -0.86 1.49; In 10: 1.87 -3.31 -0.85", "about_this_form": ["In r²SCAN this form's highest filled level lies over the conduction edge or within 0.3 eV of it, so in a larger cell the band may take its electrons."], "O": "atom 81", "is": "the most changed O within 4 Å", "neighbours_(and_how_many_O_each_metal_has)": "In at 2.06 Å (4 O), In at 2.21 Å (4 O), In at 2.24 Å (5 O)", "from_the_defect_Å": 2.84, "in_the_perfect_film": "In at 2.12 Å (4 O), In at 2.14 Å (5 O), In at 2.17 Å (6 O)", "moved_from_there_Å": 0.16, "initial-state_shift_in_r²SCAN_eV": 0.2, "of_which_the_change_from_the_perfect_film_eV": 0.41, "absorption_in_the_perfect_film": {"cross-section_in_Mb_at_every_0.5_eV_from_528_eV": {"r²SCAN, whole hole": "0.00 0.00 0.00 0.01 0.02 0.08 0.20 0.41 0.64 0.79 0.86 0.80 0.64 0.55 0.64 0.80 0.81 0.80 0.79 0.69 0.67 0.69 0.67 0.56 0.44 0.40 0.38 0.35 0.37 0.37 0.33 0.30 0.30 0.31 0.32 0.31 0.32 0.34 0.31 0.30 0.31", "r²SCAN, half a hole": "0.00 0.00 0.01 0.02 0.06 0.14 0.27 0.43 0.61 0.83 0.92 0.81 0.65 0.61 0.78 0.90 0.94 0.96 0.92 0.86 0.85 0.88 0.86 0.74 0.62 0.54 0.48 0.48 0.48 0.42 0.37 0.35 0.36 0.37 0.36 0.37 0.38 0.35 0.33 0.34 0.33", "LAK, whole hole": "0.00 0.00 0.00 0.01 0.03 0.08 0.21 0.42 0.64 0.76 0.81 0.77 0.64 0.57 0.65 0.78 0.77 0.78 0.77 0.66 0.63 0.65 0.64 0.54 0.44 0.39 0.37 0.35 0.36 0.36 0.33 0.30 0.30 0.31 0.31 0.30 0.32 0.33 0.31 0.30 0.31"}, "peaks_in_eV_(and_Mb)": {"r²SCAN, whole hole": "533.1 (0.86), 535.7 (0.82), 538.6 (0.69), 546.4 (0.34)", "r²SCAN, half a hole": "532.9 (0.92), 536.4 (0.96), 538.6 (0.89), 545.9 (0.38)", "LAK, whole hole": "533.1 (0.82), 536.7 (0.79), 538.7 (0.66), 546.4 (0.33)"}, "edge_eV": {"r²SCAN, whole hole": 531.13, "r²SCAN, half a hole": 530.93, "LAK, whole hole": 531.1}, "mean_energy_eV": {"r²SCAN, whole hole": 538.02, "r²SCAN, half a hole": 538.12, "LAK, whole hole": 538.02}}, "absorption_with_the_defect": {"cross-section_in_Mb_at_every_0.5_eV_from_528_eV": {"r²SCAN, whole hole": "0.00 0.00 0.00 0.02 0.12 0.33 0.53 0.65 0.63 0.57 0.57 0.59 0.58 0.62 0.76 0.81 0.71 0.69 0.71 0.64 0.53 0.47 0.46 0.49 0.48 0.43 0.41 0.39 0.42 0.45 0.42 0.37 0.36 0.37 0.37 0.34 0.33 0.36 0.37 0.35 0.34", "r²SCAN, half a hole": "0.00 0.00 0.02 0.08 0.23 0.49 0.72 0.73 0.65 0.65 0.66 0.64 0.62 0.75 0.96 0.91 0.82 0.87 0.87 0.77 0.66 0.60 0.61 0.61 0.56 0.52 0.49 0.51 0.55 0.52 0.46 0.42 0.43 0.44 0.39 0.37 0.39 0.41 0.40 0.38 0.36", "LAK, whole hole": "0.00 0.00 0.00 0.03 0.14 0.34 0.51 0.61 0.59 0.55 0.56 0.59 0.59 0.64 0.75 0.76 0.68 0.66 0.69 0.61 0.51 0.45 0.44 0.47 0.47 0.43 0.41 0.39 0.41 0.43 0.40 0.36 0.36 0.37 0.36 0.32 0.32 0.36 0.36 0.34 0.33"}, "peaks_in_eV_(and_Mb)": {"r²SCAN, whole hole": "531.6 (0.66), 535.3 (0.81), 536.9 (0.71), 539.7 (0.50), 542.5 (0.45), 546.8 (0.37)", "r²SCAN, half a hole": "531.2 (0.75), 535.1 (0.98), 536.7 (0.89), 542.0 (0.55), 546.5 (0.41)", "LAK, whole hole": "531.6 (0.62), 535.3 (0.78), 536.9 (0.69), 539.7 (0.48), 542.5 (0.43), 546.7 (0.37)"}, "edge_eV": {"r²SCAN, whole hole": 530.33, "r²SCAN, half a hole": 530.04, "LAK, whole hole": 530.27}, "mean_energy_eV": {"r²SCAN, whole hole": 538.09, "r²SCAN, half a hole": 537.96, "LAK, whole hole": 538.08}}, "change_from_the_perfect_film_eV": {"edge": {"r²SCAN, whole hole": -0.8, "r²SCAN, half a hole": -0.89, "LAK, whole hole": -0.83}, "mean energy": {"r²SCAN, whole hole": 0.07, "r²SCAN, half a hole": -0.17, "LAK, whole hole": 0.06}}, "run_times": ["r²SCAN ground state, with core levels and field gradients, in VASP, 2 runs (179 to 180 atoms): 461 to 478 s each on 16 vCPUs (Intel Xeon).", "r²SCAN single point with a core hole, and its absorption at that density, in VASP, 2 runs (179 to 180 atoms): 2,048 to 3,681 s each on 16 vCPUs (Intel Xeon).", "r²SCAN single point with half a core hole, and its absorption at that density, in VASP, 2 runs (179 to 180 atoms): 1,634 to 1,959 s each on 16 vCPUs (AMD EPYC).", "LAK single point with a core hole, and its absorption at that density, in VASP, 2 runs (179 to 180 atoms): 2,132 to 2,333 s each on 16 vCPUs (Intel Xeon).", "LAK ground state, with core levels and field gradients, in VASP, 2 runs (179 to 180 atoms): 811 to 860 s each on 16 vCPUs (Intel Xeon)."]}